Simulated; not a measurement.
{"material": "amorphous SiO₂/largely crystalline HfO₂ with an oxide layer of 75% Nd and 25% In", "family": "dipole layers between amorphous silica and largely crystalline hafnia", "design": {"dopant": "In", "codopant": "Nd", "share": 75}, "added_cations_1e14_per_cm2": {"In": 1.81, "Nd": 5.44}, "method": "Learned potentials made this structure. NEP89 quenched the two films, and PET-MAD relaxed them, and then, with every mass set to 25 u, melted the middle of the stack at 5000 K, held it at 3200 K for 4.5 ps, cooled it to 1400 K in 9 ps and then to 100 K, and relaxed it. r²SCAN in our DFT code at 500 eV (PAW, Γ point, dipole correction) then relaxed it for up to 12 steps, towards 0.12 eV/Å. Atoms tagged 0 stayed where the potentials put them, and those tagged 2 moved as one body. The undoped stacks' and crystalline oxides' values were calculated beforehand in our DFT code, with the same PAW files. A threshold shift is the vacuum step of a blank, which is the same stack with a layer of HfO₂, less this stack's. The learned potential is poor for open 4f shells, so it melted La in place of Nd, and only the DFT relaxation tells the two apart. There Nd is trivalent, with its 4f electrons held in the core, so their levels are left out of the gap.", "check_against_measurements": "This method missed its check: for six elements, differences between mean shifts were 0.32 V off, where 0.25 was allowed and predicting no change gives 0.44. That supports a large change's direction, and not its size. The other quantities are unchecked. No measured shift was compared for In. No measured shift was compared for Nd.", "limits": "There is no silicon channel, gate metal or fixed charge, and the layer was put at the interface by hand. The potentials have no explicit long-range electrostatics. PET-MAD's energies favour large dipoles more than r²SCAN's do, so it probably exaggerates differences between layers. The slab's free faces can set its gap. The melt's height is fixed by an assumed volume for each oxide, which the added thickness mostly repeats.", "note": "This is one small glass. Its step scatters from glass to glass by 0.6 to 1.2 V, depending on the layer, so only the mean of many is a prediction. A state's shares are as our DFT code divides it among the atoms, and another division would give other shares.", "caution": "Some of these results are doubtful; see the notes after them.", "zero_of_the_shifts": "The blank only adds HfO₂ to HfO₂, which should shift nothing, yet its vacuum step lies 0.26 ± 0.05 V from that of the stack with no layer, for an unknown cause. So the zero of these shifts is unsure by about that much, and those from the blank were mostly more negative than the measured ones.", "threshold_shift_of_all_cells_V": {"mean": -0.506, "standard_error": 0.07, "cells": 128, "mean_from_the_stack_with_no_layer": -0.242}, "r2SCAN": {"vacuum_step_hafnia_less_silica_eV": -0.75, "slab_gap_eV": 3.107, "highest_filled_state_shares": {"Si": 0.0, "O": 0.94, "Hf": 0.05, "Nd": 0.0, "In": 0.0}, "lowest_empty_state_shares": {"Si": 0.06, "O": 0.53, "Hf": 0.04, "Nd": 0.03, "In": 0.35}, "threshold_shift_V": -0.411, "largest_force_left_eV_per_angstrom": 0.072, "dopants": {"In": {"effective_coordination_number": 4.87, "oxygen_bond_angstrom": 2.154, "share_of_its_oxygens_on_Si": 0.4, "share_of_its_oxygens_on_Hf": 0.7}, "Nd": {"effective_coordination_number": 6.02, "oxygen_bond_angstrom": 2.429, "share_of_its_oxygens_on_Si": 0.4, "share_of_its_oxygens_on_Hf": 0.83}}, "Si_O_Si_bridges": 40, "oxygens_on_one_Si": 17, "O_O_bonds": 0}, "structure_from_the_learned_potentials": {"cell_angstrom": [10.5, 10.5, 30.0], "elements": "Si Si O O Si O Si O Si Si O O O O O O Si O O Si O O Si O O O O O Si O O O O Si O O Si Si O O Si O Si Si O O Si Si O O O O O O Si O O O O O O O Si O O Si O Si Si O O Si O O O O O O Hf O Hf O O O Hf O O O O O O O Hf O O Hf O O O Hf O Hf Hf Hf Hf O Hf O Hf Hf O Hf O O O O O Hf O O Hf Hf O O Hf Hf O O O O O O O O O Hf Hf O O O Hf O Hf Hf O O Nd O Nd O O O In Nd In O O Nd O O O Nd O Nd", "tags": "01010000111000011101111001001111111001100001110001010110001110011110111022211112211121111122122211112122122121122121211221212111121112221121111211111111111111111111", "positions_angstrom": [[4.026, 0.804, 6.339], [0.056, 4.169, 11.591], [7.85, 9.579, 5.493], [8.322, 6.392, 9.911], [6.425, 9.243, 6.251], [7.815, 1.216, 8.707], [9.622, 6.257, 6.168], [5.628, 2.714, 8.987], [3.19, 7.683, 11.967], [0.981, 1.152, 11.485], [3.939, 4.492, 12.931], [0.784, 2.546, 5.648], [5.471, 4.987, 5.7], [0.204, 5.222, 5.468], [9.85, 6.064, 7.787], [5.829, 5.098, 9.956], [7.201, 2.5, 9.451], [1.879, 9.41, 9.045], [6.724, 6.075, 7.76], [7.263, 5.452, 9.167], [1.449, 6.584, 9.113], [1.546, 4.774, 12.082], [3.136, 4.816, 11.595], [9.876, 7.841, 5.822], [8.093, 5.905, 5.659], [1.787, 8.268, 11.272], [2.8, 4.302, 5.588], [1.184, 4.244, 7.661], [10.192, 4.711, 16.985], [7.363, 2.182, 11.051], [2.537, 7.516, 13.443], [1.763, 1.348, 10.019], [4.021, 10.227, 14.223], [4.753, 4.057, 9.264], [3.555, 3.853, 10.35], [3.598, 0.368, 7.873], [8.024, 10.09, 8.617], [1.15, 8.116, 9.691], [4.534, 8.55, 11.932], [4.524, 2.376, 6.183], [1.084, 0.961, 5.952], [5.212, 10.276, 5.867], [9.383, 9.387, 6.063], [8.575, 7.894, 10.671], [10.072, 8.134, 9.906], [2.185, 0.732, 12.485], [1.238, 4.073, 6.049], [2.177, 0.593, 8.661], [4.113, 4.438, 7.84], [9.213, 7.942, 12.249], [6.049, 7.687, 5.852], [4.027, 4.303, 15.571], [2.629, 0.649, 5.471], [8.19, 9.612, 10.161], [3.428, 1.03, 13.468], [6.734, 9.429, 7.853], [9.28, 9.691, 7.668], [1.032, 0.646, 7.539], [7.896, 3.925, 9.026], [0.017, 4.487, 9.997], [3.466, 6.328, 11.143], [10.432, 10.447, 5.37], [4.257, 4.004, 6.283], [0.254, 2.562, 11.766], [9.344, 4.69, 12.471], [3.937, 2.68, 15.729], [7.55, 1.464, 13.849], [0.467, 5.274, 8.681], [6.077, 8.153, 12.382], [2.91, 2.135, 14.572], [6.932, 7.838, 11.081], [6.55, 6.152, 6.166], [5.562, 9.832, 23.818], [8.027, 8.412, 22.475], [3.012, 9.955, 23.931], [6.895, 4.472, 14.847], [8.995, 5.745, 16.535], [0.254, 1.28, 21.909], [0.531, 8.425, 13.175], [0.035, 9.983, 23.974], [9.863, 1.409, 23.621], [5.095, 3.551, 19.794], [0.213, 8.191, 21.863], [0.317, 9.627, 14.646], [9.63, 4.746, 23.488], [3.812, 9.972, 16.933], [1.729, 2.922, 20.186], [6.901, 10.47, 20.223], [6.499, 8.325, 18.453], [0.017, 4.885, 21.667], [3.123, 6.613, 23.859], [8.051, 4.561, 22.304], [5.057, 8.496, 16.973], [0.627, 3.072, 23.768], [8.496, 6.438, 23.949], [6.783, 10.017, 22.248], [8.014, 2.932, 20.247], [3.805, 8.096, 18.717], [5.438, 5.149, 21.872], [2.339, 6.722, 18.134], [5.591, 1.356, 22.012], [5.609, 5.564, 15.984], [4.266, 8.295, 23.37], [1.956, 3.068, 22.242], [0.102, 8.302, 19.707], [2.779, 8.322, 21.955], [1.668, 10.018, 22.325], [3.303, 2.473, 17.165], [4.318, 1.109, 23.622], [7.673, 10.109, 18.232], [1.604, 6.793, 20.047], [9.688, 8.088, 23.526], [0.436, 6.498, 23.83], [6.828, 1.508, 18.084], [2.857, 4.86, 22.015], [9.33, 9.857, 19.524], [5.844, 1.799, 24.63], [6.212, 1.894, 19.924], [5.558, 8.207, 21.716], [8.714, 3.018, 24.33], [6.992, 6.387, 22.432], [3.349, 3.067, 19.023], [8.102, 0.928, 22.9], [1.33, 0.63, 17.887], [4.386, 4.996, 23.524], [7.945, 6.966, 17.764], [9.132, 0.799, 17.216], [7.412, 6.089, 20.366], [4.093, 1.105, 19.421], [3.542, 3.073, 23.693], [1.509, 9.895, 20.273], [3.916, 6.851, 16.374], [9.803, 4.053, 18.467], [5.615, 6.825, 23.806], [2.796, 1.204, 22.101], [1.75, 6.522, 22.261], [8.922, 4.764, 20.245], [6.373, 5.384, 17.784], [6.074, 4.351, 24.31], [6.664, 7.26, 16.012], [2.91, 10.17, 18.664], [6.464, 9.958, 16.241], [5.932, 0.261, 14.518], [6.904, 2.866, 23.39], [4.797, 1.586, 12.774], [1.149, 8.442, 17.94], [6.096, 3.418, 12.837], [8.867, 8.637, 17.222], [2.082, 5.445, 14.599], [0.188, 6.808, 14.23], [10.314, 0.048, 11.786], [5.435, 2.091, 15.435], [8.221, 0.446, 12.031], [8.431, 6.247, 14.042], [0.094, 9.866, 16.634], [3.326, 5.089, 18.669], [10.111, 3.556, 15.874], [10.357, 1.517, 19.429], [6.172, 6.91, 13.394], [9.469, 6.669, 19.197], [6.74, 9.579, 12.987], [5.127, 6.133, 19.794], [1.124, 5.52, 16.921], [7.986, 2.528, 16.148]]}, "structure_after_r2SCAN": {"cell_angstrom": [10.5, 10.5, 30.0], "elements": "Si Si O O Si O Si O Si Si O O O O O O Si O O Si O O Si O O O O O Si O O O O Si O O Si Si O O Si O Si Si O O Si Si O O O O O O Si O O O O O O O Si O O Si O Si Si O O Si O O O O O O Hf O Hf O O O Hf O O O O O O O Hf O O Hf O O O Hf O Hf Hf Hf Hf O Hf O Hf Hf O Hf O O O O O Hf O O Hf Hf O O Hf Hf O O O O O O O O O Hf Hf O O O Hf O Hf Hf O O Nd O Nd O O O In Nd In O O Nd O O O Nd O Nd", "tags": "01010000111000011101111001001111111001100001110001010110001110011110111022211112211121111122122211112122122121122121211221212111121112221121111211111111111111111111", "positions_angstrom": [[4.026, 0.804, 6.339], [0.128, 4.208, 11.621], [7.85, 9.579, 5.493], [8.347, 6.352, 9.922], [6.425, 9.243, 6.251], [7.815, 1.216, 8.707], [9.622, 6.257, 6.168], [5.628, 2.714, 8.987], [3.243, 7.75, 11.874], [1.039, 1.199, 11.452], [4.082, 4.58, 12.852], [0.784, 2.546, 5.648], [5.471, 4.987, 5.7], [0.204, 5.222, 5.468], [9.85, 6.064, 7.787], [5.857, 5.072, 9.963], [7.21, 2.521, 9.418], [1.874, 9.423, 9.017], [6.724, 6.075, 7.76], [7.28, 5.444, 9.153], [1.465, 6.588, 9.069], [1.621, 4.822, 12.116], [3.196, 4.866, 11.566], [9.876, 7.841, 5.822], [8.093, 5.905, 5.659], [1.816, 8.287, 11.2], [2.8, 4.302, 5.588], [1.184, 4.244, 7.661], [10.303, 4.833, 16.783], [7.408, 2.262, 11.021], [2.623, 7.636, 13.364], [1.786, 1.405, 9.979], [4.135, 10.304, 14.105], [4.759, 4.055, 9.259], [3.545, 3.878, 10.325], [3.598, 0.368, 7.873], [8.024, 10.09, 8.617], [1.158, 8.115, 9.641], [4.589, 8.605, 11.829], [4.524, 2.376, 6.183], [1.084, 0.961, 5.952], [5.212, 10.276, 5.867], [9.383, 9.387, 6.063], [8.59, 7.887, 10.638], [10.085, 8.109, 9.875], [2.268, 0.739, 12.396], [1.238, 4.073, 6.049], [2.177, 0.593, 8.661], [4.113, 4.438, 7.84], [9.204, 7.957, 12.213], [6.049, 7.687, 5.852], [4.146, 4.423, 15.434], [2.629, 0.649, 5.471], [8.249, 9.636, 10.15], [3.534, 1.092, 13.326], [6.734, 9.429, 7.853], [9.28, 9.691, 7.668], [1.032, 0.646, 7.539], [7.909, 3.925, 8.943], [0.071, 4.504, 10.021], [3.494, 6.374, 11.08], [10.432, 10.447, 5.37], [4.257, 4.004, 6.283], [0.333, 2.604, 11.8], [9.392, 4.74, 12.459], [4.056, 2.803, 15.54], [7.662, 1.553, 13.728], [0.467, 5.274, 8.681], [6.131, 8.198, 12.278], [3.03, 2.232, 14.4], [6.931, 7.868, 10.947], [6.55, 6.152, 6.166], [5.713, 10.03, 23.562], [8.179, 8.611, 22.22], [3.163, 10.154, 23.675], [7.037, 4.549, 14.693], [9.102, 5.888, 16.394], [0.395, 1.484, 21.647], [0.568, 8.47, 13.075], [0.186, 10.182, 23.718], [10.015, 1.607, 23.366], [5.266, 3.736, 19.579], [0.354, 8.372, 21.606], [0.339, 9.745, 14.466], [9.782, 4.945, 23.233], [4.002, 10.117, 16.747], [1.883, 3.079, 19.934], [7.02, 10.643, 19.97], [6.617, 8.477, 18.273], [0.181, 5.06, 21.421], [3.274, 6.811, 23.603], [8.203, 4.759, 22.049], [5.191, 8.604, 16.776], [0.778, 3.27, 23.512], [8.648, 6.637, 23.693], [6.934, 10.215, 21.992], [8.209, 3.061, 20.039], [3.954, 8.188, 18.482], [5.591, 5.349, 21.619], [2.453, 6.86, 17.948], [5.742, 1.555, 21.757], [5.736, 5.71, 15.758], [4.418, 8.494, 23.114], [2.108, 3.266, 21.986], [0.225, 8.5, 19.467], [2.93, 8.52, 21.7], [1.819, 10.217, 22.069], [3.454, 2.567, 16.985], [4.47, 1.307, 23.366], [7.803, 10.276, 18.028], [1.756, 6.976, 19.828], [9.84, 8.286, 23.27], [0.588, 6.697, 23.574], [6.99, 1.704, 17.83], [3.008, 5.059, 21.759], [9.481, 10.067, 19.342], [5.995, 1.998, 24.374], [6.379, 2.085, 19.673], [5.692, 8.373, 21.454], [8.865, 3.217, 24.074], [7.144, 6.586, 22.176], [3.519, 3.241, 18.81], [8.253, 1.127, 22.644], [1.488, 0.792, 17.664], [4.537, 5.194, 23.268], [8.06, 7.102, 17.657], [9.285, 0.948, 17.029], [7.56, 6.252, 20.06], [4.259, 1.275, 19.208], [3.694, 3.271, 23.437], [1.653, 10.08, 20.028], [4.02, 6.989, 16.089], [9.977, 4.171, 18.275], [5.766, 7.023, 23.55], [2.948, 1.402, 21.845], [1.901, 6.721, 22.005], [9.091, 4.919, 20.023], [6.421, 5.573, 17.588], [6.226, 4.55, 24.054], [6.836, 7.385, 15.84], [3.067, 10.355, 18.442], [6.619, 10.082, 16.069], [6.031, 0.35, 14.363], [7.055, 3.064, 23.135], [4.89, 1.63, 12.601], [1.299, 8.596, 17.71], [6.183, 3.468, 12.767], [9.015, 8.766, 17.116], [2.286, 5.662, 14.525], [0.28, 6.877, 14.144], [10.373, 0.089, 11.69], [5.557, 2.23, 15.205], [8.303, 0.501, 11.934], [8.548, 6.304, 13.975], [0.227, 10.02, 16.457], [3.478, 5.254, 18.462], [10.164, 3.689, 15.669], [10.527, 1.68, 19.201], [6.255, 6.965, 13.302], [9.665, 6.812, 19.005], [6.805, 9.63, 12.864], [5.267, 6.297, 19.563], [1.254, 5.62, 16.708], [8.133, 2.583, 15.875]]}, "notes_on_the_results": {"known_limit": "Where our DFT code holds a lanthanide's 4f shell in the core, it uses pslibrary's PAW files with an added f projector. That projector was set by agreement with VASP, so a repeat in VASP isn't wholly independent. "}, "run_times": ["melt and quench of 2 cells with the learned potential PET-MAD, 64 runs (164 atoms): 2,383 to 6,488 s each on 4 vCPUs (AMD EPYC, Intel Xeon).", "r²SCAN relaxation in our DFT code, 128 runs (164 atoms): 178 to 1,226 s each on 16 vCPUs (AMD EPYC, Intel Xeon).", "HSE06 single point in our DFT code, 4 runs (164 atoms): 500 to 1,017 s each on 16 vCPUs (AMD EPYC, Intel Xeon)."]}